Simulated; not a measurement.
{"formula": "Ca4AlN", "space_group": "Cmcm", "property": "electric field gradients and quadrupole couplings", "method": {"name": "r²SCAN+rVV10", "program": "dft", "known_error": "In our tests on 74 crystals, none a known magnet or with a U, 83 quadrupole couplings lay typically 10% from the measured ones, but small ones can be far off, and in four salts with nearly degenerate d orbitals Fe's Mössbauer splittings were mostly 1.6 to 3 times too large."}, "notes": ["The gradients are for atoms at rest. Vzz is the tensor's principal value of largest size. A coupling is the size of eQVzz/h, for the isotope's tabulated quadrupole moment Q (Stone, IAEA, INDC(NDS)-0833, 2021). A site's number counts its element's sites in the structure's order.", "The gradients are those of the magnetic state, whose order, uneven filling of the orbitals or slight distortion can give a site a gradient or an asymmetry that the structure's symmetry forbids. Where it makes a site's atoms differ, the largest is given. An NQR line leaves out the hyperfine field of that order, which would split it.", "The remaining notes are on the crystal's structure and ground state.", "r²SCAN+rVV10 can give a metal moments that are too large, or that the real one lacks, and can choose the wrong order."], "caution": "Some of these results are doubtful; see the notes after them.", "structure": {"cell": {"a": 5.016, "b": 17.777, "c": 6.975}, "sites": [["Ca", "4a", 0, 0, 0], ["Ca", "4c", 0, 0.4143, 0.25], ["Ca", "8f", 0, 0.1825, 0.509], ["Al", "4c", 0, 0.6183, 0.25], ["N", "4c", 0, 0.906, 0.25]], "relaxed_in": "r²SCAN+rVV10", "starting_structure": "a calculated one from the Alexandria database"}, "values": {"sites": {"Ca1": {"Vzz_1e21_V_per_m2": -9.39, "asymmetry": 0.08, "isotope": "43Ca", "quadrupole_coupling_size_MHz": 9.26, "highest_NQR_line_MHz": 1.98}, "Ca2": {"Vzz_1e21_V_per_m2": -6.52, "asymmetry": 0.39, "isotope": "43Ca", "quadrupole_coupling_size_MHz": 6.43, "highest_NQR_line_MHz": 1.36}, "Ca3": {"Vzz_1e21_V_per_m2": -4.44, "asymmetry": 0.09, "isotope": "43Ca", "quadrupole_coupling_size_MHz": 4.38, "highest_NQR_line_MHz": 0.937}, "Al": {"Vzz_1e21_V_per_m2": -1.07, "asymmetry": 0.58, "Vzz_axis": "along c (towards a neighbouring Ca)", "isotope": "27Al", "quadrupole_coupling_size_MHz": 3.78, "highest_NQR_line_MHz": 1.07}, "N": {"Vzz_1e21_V_per_m2": 1.49, "asymmetry": 0.56, "isotope": "14N", "quadrupole_coupling_size_MHz": 0.735, "highest_NQR_line_MHz": 0.654}}}, "ground_state": {"method": "r²SCAN+rVV10", "program": "dft", "energy_above_hull_meV_per_atom": 19, "magnetic_order": "ferromagnetic", "kind_of_order_is_decided_in_this_method": false}, "notes_on_the_results": {"notes": ["At Al, a coarser mesh of k-points changes the gradient by 11%.", "By Löwdin's projections, Al's p orbital along the axis of Vzz holds 1.04 electrons, and the two across it 0.96 each on average. These counts move charge from anions to cations, so they compare only between sites with like neighbours, and to about 0.03 electron. In our tests an imbalance of under 0.2 electron followed the gradient poorly.", "At Ca1, Ca2, Ca3 and N, a coarser mesh of k-points may change the gradient by up to a quarter, or by 0.04 × 10²¹ V/m² where it is small.", "The remaining notes are on the crystal's structure and ground state.", "The magnetic order is undecided, since no order with opposed spins was tried."]}, "run_times": {"this_property": ["r²SCAN+rVV10 single point with electric field gradients, 2 runs (12 atoms, spin-polarised): 69 s (320 k-points) and 2.5 min (756 k-points) on 16 vCPUs.", "r²SCAN+rVV10 single point (12 atoms, 320 k-points, spin-polarised): 60 s on 16 vCPUs (AMD EPYC).", "Together these used 75 vCPU-minutes."]}}